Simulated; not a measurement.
{"formula": "Sr4Bi2O", "space_group": "I4mm", "property": "electric field gradients and quadrupole couplings", "method": {"name": "r²SCAN+rVV10", "program": "dft", "known_error": "In our tests on 74 crystals, 83 quadrupole couplings of various elements lay typically 10% from the measured ones, and within 25% four times in five, though small ones can be far off."}, "notes": ["The gradients are for atoms at rest. Vzz is the tensor's principal value of largest size. A coupling is the size of eQVzz/h, for the isotope's tabulated quadrupole moment Q (Stone, IAEA, INDC(NDS)-0833, 2021, and for Bi arXiv:2503.19488). A site's number counts its element's sites in the structure's order. The gradients are calculated with harder PAW data than usual, which can change the gradients at elements other than Bi by about a tenth.", "Spin–orbit coupling is left out, which can move the gradients at and beside Bi. In our tests it moved some heavy elements' by next to nothing, and Bi's in Bi₂Se₃ by over half.", "The remaining notes are on the crystal's structure and ground state.", "Without spin–orbit coupling, the gap in r²SCAN+rVV10 of a compound of Pb, Bi or Po can be far wider than the real one, as it is in PbTe and Bi₂Te₃.", "With spin–orbit coupling a gap in r²SCAN+rVV10 is usually too narrow, so it needn't be nearer the real one than the gap without."], "structure": {"cell": {"a": 4.995, "c": 17.521}, "sites": [["Sr", "2a", 0, 0, 0], ["Sr", "2a", 0, 0, 0.3353], ["Sr", "4b", 0, 0.5, 0.1631], ["Bi", "2a", 0, 0, 0.5253], ["Bi", "2a", 0, 0, 0.8028], ["O", "2a", 0, 0, 0.1549]], "relaxed_in": "r²SCAN+rVV10", "starting_structure": "a calculated one from the Materials Project"}, "values": {"sites": {"Sr1": {"Vzz_1e21_V_per_m2": -2.71, "asymmetry": 0.0, "isotope": "87Sr", "quadrupole_coupling_size_MHz": 20.0, "highest_NQR_line_MHz": 3.33}, "Sr2": {"Vzz_1e21_V_per_m2": 0.45, "asymmetry": 0.0, "isotope": "87Sr", "quadrupole_coupling_size_MHz": 3.29, "highest_NQR_line_MHz": 0.548}, "Sr3": {"Vzz_1e21_V_per_m2": -10.5, "asymmetry": 0.23, "isotope": "87Sr", "quadrupole_coupling_size_MHz": 77.6, "highest_NQR_line_MHz": 12.9}, "Bi1": {"Vzz_1e21_V_per_m2": -6.36, "asymmetry": 0.0, "Vzz_axis": "along c (towards a neighbouring Sr)", "isotope": "209Bi", "quadrupole_coupling_size_MHz": 64.9, "highest_NQR_line_MHz": 10.8}, "Bi2": {"Vzz_1e21_V_per_m2": -6.58, "asymmetry": 0.0, "Vzz_axis": "along c (towards a neighbouring Sr)", "isotope": "209Bi", "quadrupole_coupling_size_MHz": 67.2, "highest_NQR_line_MHz": 11.2}, "O": {"Vzz_1e21_V_per_m2": 3.66, "asymmetry": 0.0, "isotope": "17O", "quadrupole_coupling_size_MHz": 2.27, "highest_NQR_line_MHz": 0.68}}}, "ground_state": {"method": "r²SCAN+rVV10", "program": "dft", "energy_above_hull_meV_per_atom": 0, "magnetic_order": "none"}, "notes_on_the_results": {"notes": ["By Löwdin's projections, Bi1's p orbital along the axis of Vzz holds 1.34 electrons, and the two across it 1.32 each on average; Bi2's p orbital along the axis of Vzz holds 1.35 electrons, and the two across it 1.33 each on average. These counts move charge from anions to cations, so they compare only between sites with like neighbours, and to about 0.03 electron. In our tests an imbalance of under 0.2 electron followed the gradient poorly."]}, "run_times": {"this_property": ["r²SCAN+rVV10 single point with electric field gradients (7 atoms, 243 k-points, 800 eV cutoff): 45 s on 4 vCPUs (AMD EPYC).", "r²SCAN+rVV10 single point (7 atoms, 243 k-points): 23 s on 4 vCPUs (AMD EPYC).", "Together these used 4.5 vCPU-minutes."]}}